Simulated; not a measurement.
{"formula": "Ca2Fe2N3", "space_group": "C2/m", "property": "band gap and magnetic moments under pressure", "method": {"name": "r²SCAN, from cells of slightly less and more volume with the shape and atoms relaxed, at 0 K", "program": "dft", "known_error": "In our tests of r²SCAN on nine mostly stiff crystals without moments, the gap's dE/d ln V was on average 1.0 eV from the measured one and its dE/dP 7 meV per GPa, though a soft crystal's error per GPa can be many times that, and those tests say nothing of a magnet's slopes."}, "notes": ["The remaining notes are on the crystal's structure and ground state.", "r²SCAN can choose the wrong magnetic order, or give one to a crystal that really has none.", "r²SCAN puts the magnetic metals Cr, Fe and Co too low in energy beside many of their compounds, so this crystal's energy above the hull may be too high."], "caution": "Some of these results are doubtful; see the notes after them.", "structure": {"cell": {"a": 10.505, "b": 3.36, "c": 5.47, "beta": 106.59}, "sites": [["Ca", "4i", 0.3887, 0, 0.6885], ["Fe", "4i", 0.1531, 0, 0.8897], ["N", "2a", 0, 0, 0], ["N", "4i", 0.2943, 0, 0.2396]], "relaxed_in": "r²SCAN", "starting_structure": "a calculated one, made by putting other elements into a structure from the Materials Project or the Crystallography Open Database and relaxing it with the learned potential PET-OMat"}, "values": {"gap_slope_with_pressure_meV_per_GPa": -11.9, "gap_slope_with_log_volume_eV": 1.35, "least_direct_gap_slope_with_log_volume_eV": 0.36, "log_moment_slope_with_log_volume": 0.63, "hydrostatic_bulk_modulus_GPa": 113}, "ground_state": {"method": "r²SCAN", "program": "dft", "energy_above_hull_meV_per_atom": 6, "band_gap_eV": 0.64, "magnetic_order": "antiferromagnetic"}, "notes_on_the_results": {"notes": ["With 2% less and more volume (steps of 0.02 in ln V), and the shape and atoms relaxed, in the same magnetic order, the pressure changes by +2.35 and −2.18 GPa, which is a bulk modulus of 113 GPa. Each 1% of volume changes a by 0.36%, b by 0.37% and c by 0.29%, and the angles too.", "The r²SCAN gap changes by −27 meV when squeezed and by +27 meV when stretched, so dE/d ln V is 1.35 eV and dE/dP is −11.9 meV per GPa.", "The least direct gap changes by −9 meV when squeezed and by +6 meV when stretched, so its dE/d ln V is 0.36 eV and its dE/dP is −3.2 meV per GPa.", "The integral of the spin density's size, which is 0.98 μB per atom, changes by −1.30% when squeezed and by +1.23% when stretched, so d ln m/d ln V is 0.63.", "A slope of under 1 eV in the volume is within the method's error, so even its sign is unsure.", "The remaining notes are on the crystal's structure and ground state.", "In its magnetic order, a distortion strains the crystal by up to 0.9% and shifts atoms by up to 0.03 Å, which is averaged out in the structure that is given.", "Without a U, the gap in r²SCAN of a compound with moments on an open d shell can be several times too narrow."]}, "run_times": {"this_property": ["r²SCAN relaxation in a fixed cell, 11 runs (14 atoms, 245 k-points, spin-polarised): from 27 s (1 step) to 75 s (6 steps) on 16 vCPUs, summing to 10 min.", "r²SCAN single point with band energies, 3 runs (14 atoms, 245 k-points, spin-polarised): from 16 s to 41 s (both of those: bands at 110 k-points) on 16 vCPUs, summing to 95 s.", "Together these used 3.2 vCPU-hours."]}}